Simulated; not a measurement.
{"formula": "Fe3Ru", "space_group": "P4/mmm", "property": "Mössbauer parameters", "of": {"nucleus": "99Ru"}, "method": {"name": "r²SCAN", "program": "dft", "known_error": "In our tests its isomer shifts missed 11 measured ones by 0.06 mm/s on average, of a range of 1.9."}, "notes": ["The parameters are for atoms at rest. Velocities are for the γ ray of 89.4 keV. The coupling is eQVzz, for the excited level's tabulated quadrupole moment Q of +231 mb (Stone, IAEA, INDC(NDS)-0833, 2021).", "The hyperfine field rests on the calculated magnetic order, leaves out its orbital and dipolar parts, which can be as large, and isn't given as a value. In our tests on two oxides, with parallel spins, it was 0.9 and 2.9 times the measured one.", "The isomer shift is against Ru metal, from the density at the nucleus by a straight line that is fitted to the measured shifts of 11 sites. Four of those are complex ions, which we calculated in salts of our own choice. We haven't compared this nucleus's calculated couplings with measured ones.", "The gradients are those of the magnetic state, whose order, uneven filling of the orbitals or slight distortion can give a site a gradient or an asymmetry that the structure's symmetry forbids.", "The remaining notes are on the crystal's structure and ground state.", "r²SCAN puts the magnetic metals Cr, Fe and Co too low in energy beside many of their compounds, so one that has been made can seem unstable, most of all where that element is among its competing phases.", "r²SCAN can give a metal moments that are too large, or that the real one lacks, and can choose the wrong order."], "values": {"sites": {"Ru": {"isomer_shift_mm_per_s": -0.11, "quadrupole_coupling_mm_per_s": -0.36, "Vzz_1e21_V_per_m2": -4.62, "asymmetry": 0, "Vzz_axis": "along c", "contact_hyperfine_field_T": null}}}, "structure": {"cell": {"a": 2.906, "c": 5.873}, "sites": [["Fe", "1a", 0, 0, 0], ["Fe", "2h", 0.5, 0.5, 0.2438], ["Ru", "1b", 0, 0, 0.5]], "relaxed_in": "r²SCAN", "starting_structure": "a calculated one from the Alexandria database"}, "ground_state": {"method": "r²SCAN", "program": "dft", "energy_above_hull_meV_per_atom": 16, "magnetic_order": "ferromagnetic"}, "notes_on_the_results": {"notes": ["At Ru the calculation gives a contact hyperfine field of −69.8 T, counted as positive along the crystal's net spin moment.", "By Löwdin's projections, Ru's d orbitals hold 7.48 electrons, and dxy + dx²−y² − (dxz + dyz)/2 − dz² is −0.16, with z along the axis of Vzz. These counts move charge from anions to cations, so they compare only between sites with like neighbours, and to about 0.03 electron. A positive imbalance makes Vzz more positive, but uneven p orbitals, which aren't counted, often outweigh it."]}, "run_times": {"this_property": ["r²SCAN single point with electric field gradients, 2 runs (4 atoms, spin-polarised): 35 s (7,938 k-points) and 1.7 min (20,384 k-points) on 16 vCPUs (Intel Xeon).", "r²SCAN single point (4 atoms, 4,096 k-points, spin-polarised): 68 s on 4 vCPUs (AMD EPYC).", "Together these used 41 vCPU-minutes."]}}